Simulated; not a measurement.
{"formula": "COS", "space_group": "R3m", "property": "dielectric response", "method": {"name": "r²SCAN perturbation theory for the field, and r²SCAN+rVV10 finite displacements for the vibrations, at 0 K", "program": "dft", "known_error": "In our tests against measurements, in r²SCAN, electronic permittivities of main-group and closed-shell compounds were typically 4% too high (65 crystals), and static ones under 20 were 4% off (85, mostly measured at room temperature), but no tested crystal was molecular or hydrogen-bonded."}, "notes": ["Any group that turns in the real crystal, and would add to the static permittivity, is held here in one orientation.", "The indices and the reflectance, at normal incidence, hold well below the gap and above the vibrations, and the polarisability is by Clausius and Mossotti's relation. A single permittivity is a mean over directions, and the single index and the reflectance follow from the mean electronic permittivity. The principal indices are listed lowest first, and the birefringence is their spread.", "Tensors have x along a and y in the plane of a and b, and a Born tensor is that of the atom at its site's listed position, with a row for each direction of the field.", "The listed frequencies are harmonic, at Γ and transverse, with each degenerate set given once. Stability away from Γ wasn't calculated.", "The static permittivity is for a cell that keeps its shape, so it leaves out any part from a piezoelectric strain.", "The remaining notes are on the crystal's structure and ground state.", "In a crystal of molecules, the gap in r²SCAN+rVV10 was typically 35 to 45% narrower than by G₀W₀ in our tests."], "structure": {"cell": {"a": 6.016, "c": 5.821}, "sites": [["C", "3a", 0, 0, 0], ["O", "3a", 0, 0, 0.1992], ["S", "3a", 0, 0, 0.7324]], "relaxed_in": "r²SCAN+rVV10", "starting_structure": "a calculated one from the Materials Project"}, "values": {"static_permittivity": 2.72, "electronic_permittivity": 2.53, "ionic_permittivity": 0.19, "refractive_index": 1.59, "principal_refractive_indices": [1.459, 1.459, 1.825], "birefringence": 0.366, "reflectance_below_the_gap": 0.052, "electronic_polarisability_Å3_per_formula_unit": 4.91, "static_permittivity_tensor": [[2.27, 0, 0], [0, 2.27, 0], [0, 0, 3.63]], "electronic_permittivity_tensor": [[2.13, 0, 0], [0, 2.13, 0], [0, 0, 3.33]], "born_charges_e": [{"site": "C", "mean": 1.34, "tensor": [[0.2, 0, 0], [0, 0.2, 0], [0, 0, 3.62]]}, {"site": "O", "mean": -1.02, "tensor": [[-0.25, 0, 0], [0, -0.25, 0], [0, 0, -2.55]]}, {"site": "S", "mean": -0.32, "tensor": [[0.05, 0, 0], [0, 0.05, 0], [0, 0, -1.07]]}], "infrared_active_frequencies_cm-1": [109, 521, 889, 2046], "permittivity_that_each_adds": [0.08, 0.01, 0.0, 0.1], "other_optical_frequencies_cm-1": [], "highest_polar_longitudinal_frequency_cm-1": 2135}, "measured": ["Measured on COS (R3m): highest zone-centre phonon 2004 cm⁻¹ (film, 65 K, infrared transmission at normal incidence).", "Measured on OCS (R3m): refractive index 1.574 (film, at 670 nm, 50 K, two-angle laser interferometry)."], "ground_state": {"method": "r²SCAN+rVV10", "program": "dft", "energy_above_hull_meV_per_atom": 162, "magnetic_order": "none"}, "notes_on_the_results": {"notes": ["Of the 0.19 that the ions add to the mean permittivity, 0.10 comes from the vibration at 2046 cm⁻¹ (kinetic energy 68% C and 31% O) and 0.08 from that at 109 cm⁻¹ (56% O and 41% S). The polar vibrations' mean frequency, weighted by what each adds and taken over inverse squares, is 167 cm⁻¹.", "The lowest optical vibration's kinetic energy is 56% O and 41% S, and the highest one's 68% C and 31% O."]}, "run_times": {"this_property": ["r²SCAN+rVV10 finite-difference Γ-point phonons with their ground state (3 atoms, 160 k-points): 89 s on 4 vCPUs (AMD EPYC).", "r²SCAN DFPT permittivity and Born charges with their ground state (3 atoms, 160 k-points, 160-point k-mesh for the field's response in a reduced basis): 39 s on 4 vCPUs (AMD EPYC).", "Together these used 8.5 vCPU-minutes."]}}